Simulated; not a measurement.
{"property": "migration barrier of a dopant or an impurity", "host": "HfZrO4", "host_structure": "ordered ferroelectric", "guest": "Pd", "defect": "interstitial Pd", "charge": 0, "unpaired_electrons": 0, "choice_of_charge": "A rough first look in r²SCAN tried the charges +2, +1 and 0. This one was taken as the lowest of those over part of the gap. It needn't be the stable one at a given Fermi level.", "definition": "The highest point of the lowest path that was found on which the guest can travel without end in at least one direction, counted from the defect's lowest form (a form is a relaxed local minimum), at a fixed charge and spin. As for diffusion in equilibrium, the path needn't pass through that form, though a guest that starts there has to get out of it first. The guest may take a host atom's site while that atom stays beside it (within 3.3 Å for the lowest form, unless the path has a lower one, and about 4.7 Å on the way, or 0.3 Å more in the larger cell). It leaves out the energy to form the defect, and any trapping at others.", "method": "Plane-wave PAW DFT in our DFT code, on the host's r²SCAN lattice, with the supercell fixed and all atoms free. Forms were relaxed from many starts and joined by climbing-image elastic bands, in r²SCAN at 420 eV, in 96 sites with one mean-value k-point. The search then went on from its low forms and hops in 240 sites with the Γ point. In all it took 144 relaxations and 73 bands in r²SCAN. r²SCAN's barrier is from single points on the deciding structures, at 520 eV with one mean-value k-point. HSE06's adds to each of those the change from r²SCAN to HSE06 in the 96-site cell, where both relaxed the forms and the bands. HSE06 had no search of its own. The barrier has no spin polarisation. Single points at 420 eV, with the searches' k-points, then tested the lowest form and the highest saddle against r²SCAN's triplet and, if that lay under 2.5 eV above, against a start with opposite spins. Warnings about magnetism can come from those. There is no zero-point, thermal, spin–orbit or added dispersion term.", "known_errors": "Against measured barriers of interstitials, r²SCAN missed 13 in covalent semiconductors, mostly silicon, by 0.11 eV on average (at worst 0.75 too low); 5 of H, Li and He in TiO₂, SnO₂ and In₂O₃ by 0.42 eV on average (at worst 1.15 too low); and 10 loosely measured ones, most in nitrides, by 0.43 eV on average (at worst 1.15 too low). HSE06 did about as well. None was of a halogen or in HfO₂, ZrO₂ or Al₂O₃, and a measured barrier can include trapping or be along a harder direction. The search can miss a lower form or path. A second one, with other random starts and twice the effort, moved 3 of 97 barriers by over 0.1 eV. VASP, on the same structures, came within 0.02 eV of 18 r²SCAN barriers of closed-shell defects in hosts with a gap, on average, and 0.11 at worst.", "migration_barrier_eV": {"r2SCAN": 0.96, "HSE06": 0.88}, "r2SCAN_barrier_is_for_travel": "along [1 0 0]", "directions": {"about": "These are r²SCAN's as relaxed, and those by extent count from form A. Directions and planes are in the conventional cell, and stand for their equivalents, which together may span more dimensions than one path does. All but the lowest had a lighter search, and so are upper bounds.", "r2SCAN_barriers_by_extent_of_travel_eV": {"along [1 0 0]": 0.96, "within the (0 1 0) plane": 1.12, "in all three dimensions": 2.21}}, "path": {"about": "Structures and energies here are r²SCAN's as relaxed, before the final single points, and energies count from form A. A letter stands for all of a form's copies by symmetry, and a hop may be taken either way. Up to five of the lowest forms are listed, with those on the path. Other atoms than those named may lie well off their sites.", "forms": {"A": {"r2SCAN_energy_eV": 0.0, "is": "Pd between the sites. Nearest to the guest are 4 O at 2.17 to 2.31 Å, 2 Zr at 2.46 to 2.56 Å and 1 Hf at 2.47 Å."}, "B": {"r2SCAN_energy_eV": 0.08, "is": "Pd between the sites. Nearest to the guest are 4 O at 2.18 to 2.29 Å, 1 Zr at 2.44 Å and 2 Hf at 2.47 to 2.59 Å."}, "C": {"r2SCAN_energy_eV": 0.34, "is": "Pd between the sites. Nearest to the guest are 3 O at 2.07 to 2.29 Å, 1 Zr at 2.43 Å and 2 O at 2.51 to 2.54 Å."}, "D": {"r2SCAN_energy_eV": 0.72, "is": "Pd between the sites. Nearest to the guest are 3 O at 1.97 to 2.32 Å and 1 Hf at 2.44 Å."}, "E": {"r2SCAN_energy_eV": 0.74, "is": "Pd between the sites. Nearest to the guest are 3 O at 1.97 to 2.32 Å and 1 Zr at 2.43 Å."}}, "hops": [{"hop": 1, "between": ["B", "A"], "largest_moves": "Pd by 2.9 Å", "r2SCAN_energies_along_it_eV": [0.08, 0.23, 0.74, 0.96, 0.84, 0.64, 0.38, 0.24, 0.08, 0.0], "is_the_highest": true}, {"hop": 2, "between": ["A", "B"], "largest_moves": "Pd by 3.0 Å", "r2SCAN_energies_along_it_eV": [0.0, 0.15, 0.68, 0.88, 0.75, 0.66, 0.39, 0.22, 0.17, 0.08]}], "a_sequence_of_hops_that_repeats": [1, 2], "at_the_highest_saddle": "Nearest to the guest are 2 O at 1.99 to 2.03 Å, 1 O at 2.27 Å and 1 Zr at 2.34 Å."}, "r2SCAN_as_relaxed_by_sites_in_the_supercell_eV": {"96": 0.95, "240": 0.96, "96, for the larger cell's form and saddle": 0.95}, "structures": {"about": "The cells are the host's r²SCAN ones. The atoms are those within 4.5 Å of the guest, in Å from it, as r²SCAN relaxed them. The saddle needn't lie beside the lowest form.", "space_group": "Pc (7)", "conventional_cell_ang": [[5.079, 0.0, 0.0], [0.0, 5.051, 0.0], [-0.016, 0.0, 5.266]], "supercell_ang": [[10.173, -10.103, -5.266], [-10.173, -10.103, 5.266], [-5.046, -10.103, -10.531]], "lowest_form": ["Pd 0.00 0.00 0.00", "O 1.92 1.01 -0.06", "O -1.63 0.40 1.37", "O 0.48 -1.93 -1.00", "O -1.53 1.01 -1.40", "Zr -0.94 2.22 0.50", "Hf 2.14 -0.77 0.95", "Zr -0.76 -0.77 -2.32", "O -2.04 -1.74 -0.63", "O 1.17 0.25 2.56", "O 0.64 -2.18 1.83", "O 1.13 0.26 -2.75", "Zr -0.69 -3.11 0.41", "Zr -0.70 -0.75 3.05", "Hf 1.89 1.94 -1.89", "O 0.51 3.21 -0.80", "Hf -3.31 -0.75 0.76", "O 0.49 2.93 1.83", "O -1.97 -2.08 1.99", "O 3.09 -1.76 -0.60", "O -2.11 3.43 -0.67", "Hf 1.84 -3.15 -1.90", "O -4.01 0.94 -0.14", "O 0.55 -2.10 -3.55", "O 3.94 0.16 1.34", "O -2.10 3.03 2.06", "O -1.45 0.95 3.91", "Hf -3.32 1.94 -1.89", "O -1.46 0.22 -4.04", "O 1.12 -4.16 -0.14", "O 3.91 1.07 -1.52", "Hf 1.79 1.96 3.42", "O 3.19 -2.15 2.12", "O -2.02 -2.16 -3.30"], "highest_saddle": ["Pd 0.00 0.00 0.00", "O 0.77 1.60 -0.91", "O -0.49 -1.91 0.49", "O 0.18 0.60 2.18", "Zr 1.36 -0.46 -1.85", "Hf -1.71 -0.60 1.73", "O -2.24 1.13 0.64", "Zr 1.08 2.22 1.19", "O 2.30 -1.57 -0.18", "Hf -1.49 2.20 -1.16", "O -2.23 0.52 -2.04", "O -0.15 -1.92 -2.53", "O 2.91 1.18 0.62", "O -2.83 -1.53 -0.04", "Zr 1.10 -2.98 1.20", "O 0.32 0.50 -3.36", "Hf -1.47 -2.88 -1.10", "O -0.31 -1.80 2.93", "O -0.26 3.54 0.15", "O 3.15 0.48 -2.12", "O 2.27 -1.87 2.53", "Hf 3.56 -0.54 1.48", "O 0.33 -3.92 -0.64", "Zr 1.01 -0.49 3.86", "Hf -1.49 -0.55 -3.75", "O -2.35 0.48 3.34", "O -0.28 3.20 -2.57", "O 2.45 -1.91 -2.86", "O -0.25 3.21 2.80", "O -2.73 -1.90 -2.68", "Zr -4.04 -0.53 -1.44", "O 2.84 0.49 3.22", "O 2.34 3.64 -0.03", "Hf 3.57 2.22 -1.10", "O -2.87 -2.00 2.65", "O -2.76 3.51 -0.09"]}, "warnings_in_any_run_including_those_set_aside": {"cutoff_below_recommended": "The cutoff of 420 eV is below the recommended 500 eV.", "changed_orbitals": "An atom's p, d or f electrons moved to other orbitals or atoms between two SCF runs.", "neb_end_point": "The last end point is at least 0.678 eV higher than another geometry on the same side of the energy maximum, so the barrier from this end point is underestimated."}, "run_times": ["a first look at one charge, with several r²SCAN relaxations side by side, in our DFT code (97 atoms): 751 s on 16 vCPUs (AMD EPYC).", "a stretch of the search, which is many r²SCAN relaxations and elastic bands, in our DFT code, 4 runs (97 to 241 atoms): 968 to 7,014 s each on 16 vCPUs (AMD EPYC).", "r²SCAN single point, in our DFT code, 2 runs (97 atoms): 32 to 37 s each on 16 vCPUs (AMD EPYC).", "r²SCAN single point, at the higher cutoff and on the finer mesh, in our DFT code, 6 runs (241 atoms): 101 to 125 s each on 16 vCPUs (AMD EPYC).", "relaxations in r²SCAN and then in HSE06, in our DFT code, 2 runs (97 atoms): 114 to 121 s each on 16 vCPUs (AMD EPYC).", "elastic bands in r²SCAN and then in HSE06, with their ends' relaxations, in our DFT code, 4 runs (97 atoms): 855 to 1,143 s each on 16 vCPUs (AMD EPYC).", "HSE06 single point, in our DFT code (97 atoms): 97 s on 16 vCPUs (AMD EPYC).", "r²SCAN single points that test a closed shell against spin-polarised states, in our DFT code, 3 runs (97 to 241 atoms): 79 to 308 s each on 16 vCPUs (AMD EPYC)."]}